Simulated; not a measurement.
{"material": "amorphous Si₈₄Ca₁₆ oxynitride with 72% N", "family": "silicate glasses and oxynitrides", "design": {"base": "Si", "second": "Ca", "second_percent": 16, "third": null, "third_percent": 0, "fourth": null, "fourth_percent": 0, "nitrogen": 72}, "nominal_atomic_percent": {"Ca": 6.8, "N": 41.4, "O": 16.1, "Si": 35.7}, "method": "One cell of this glass, which learned potentials quenched from the melt and DFT then relaxed. One cell's values scatter about the glass's. Springs kept the hot anions from pairing. So fast a quench leaves more disorder than a real glass has, and the composition may really crystallise or unmix. VASP then calculated the cells in r²SCAN+rVV10 at one k-point, without spin. A cell counts as relaxed if no force is over 0.15 eV/Å. A learned potential proposes how the ions follow a strain or a field, and directions in which it slides are pinned. That can leave one cell's modulus a fifth too high. The moduli are Voigt's averages, an upper bound. Neighbours are counted within 1.32 times the cation's usual distance to its three nearest anions, and their means are over the cations. The mean bond length averages each kind of bond's median. The formation energy is from the elements' crystals and molecules, whose runs had their own cutoff and k-meshes, with no correction. The electrons' responses are plain r²SCAN's. The spectrum is of independent electrons on a finer mesh, with the empty bands raised by HSE06's shift. Tauc's line is fitted where α is 30,000 to 200,000 per cm, and no gap is given where it ends well below the cells' lowest transitions. The index is at 633 nm, from ε∞ in a finite field, with that spectrum's dispersion.", "check_against_measurements": {"summary": "Against measurements on dense films and bulk glasses of oxides and oxynitrides, this method's mean error, and its root-mean-square error in a change, were: density 1% low and 5% (45 cases); Young's modulus 18% low and 21% (29 cases); index 1% high and 3% (34 cases); dielectric constant κ 3% low and 37% (76 cases); Tauc gap 13% low and 23% (31 cases, and 1 with no value). Over amorphous materials of all sorts, they were 1% high and 2% for 50 bond lengths, and 1% high and 13% for 53 coordination numbers. No formation energy or thermal conductivity was compared.", "properties": {"density": {"bar": "met", "least_change_taken_as_resolved": "12%"}, "Young's modulus": {"bar": "missed, with an error in a change of 21% (23% among films), against a bar of 11% and 64% for predicting no change", "least_change_taken_as_resolved": "26%"}, "refractive index": {"bar": "missed, with an error in a change of 4.1% among films, against a bar of 3.5% and 19% for predicting no change", "least_change_taken_as_resolved": "7%"}, "dielectric constant κ": {"bar": "missed, with an error in a change of 37% (45% among films), against a bar of 15% and 90% for predicting no change", "least_change_taken_as_resolved": "45%"}, "Tauc gap": {"bar": "missed, with an error in a change of 23%, against a bar of 9% and 39% for predicting no change", "least_change_taken_as_resolved": "26%"}, "mean bond length": {"bar": "missed, with an error in a change of 2.7% among films, against a bar of 2% and 22% for predicting no change", "least_change_taken_as_resolved": "4%"}, "mean coordination number": {"bar": "missed, with an error in a change of 13% (15% among films), against a bar of 10% and 69% for predicting no change", "least_change_taken_as_resolved": "17%"}}}, "atoms_in_the_cell": {"Ca": 7, "N": 42, "O": 16, "Si": 36}, "density_g_per_cm3": 2.942, "youngs_modulus_gpa": 167.36, "mean_coordination": 4.302, "mean_bond_length_angstrom": 1.888, "formation_energy_ev_per_atom": -1.633, "bulk_modulus_gpa": 117.765, "shear_modulus_gpa": 66.247, "failures": [], "structure_from_the_learned_potential": {"cubic_cell_side_angstrom": 10.642, "positions_angstrom": {"Ca": [[4.567, 6.74, 2.608], [7.12, 9.967, 8.247], [6.288, 6.348, 8.644], [10.33, 10.371, 0.264], [1.426, 7.179, 4.448], [4.509, 2.035, 7.299], [2.064, 5.139, 8.214]], "N": [[1.507, 3.292, 4.289], [1.088, 7.441, 7.626], [9.037, 4.86, 3.453], [4.779, 2.277, 0.459], [10.594, 7.341, 2.608], [6.683, 6.134, 2.173], [5.222, 8.847, 8.759], [10.218, 2.656, 2.293], [1.56, 6.836, 10.531], [7.26, 9.814, 5.605], [3.648, 8.229, 6.542], [3.931, 4.269, 3.262], [2.914, 0.43, 10.372], [3.969, 8.193, 0.622], [1.564, 9.378, 1.47], [8.691, 3.903, 9.33], [0.653, 0.705, 3.199], [2.277, 2.812, 1.599], [6.074, 9.86, 3.042], [10.426, 5.074, 0.784], [8.356, 4.695, 6.228], [8.835, 7.933, 7.127], [8.575, 0.385, 1.84], [3.78, 6.587, 8.889], [3.019, 0.188, 7.246], [3.444, 0.49, 2.426], [3.807, 5.046, 0.533], [6.228, 10.206, 0.407], [6.932, 2.139, 6.225], [4.627, 10.373, 4.975], [0.711, 1.057, 5.897], [6.59, 4.079, 4.122], [2.366, 9.024, 9.217], [8.165, 8.444, 1.932], [2.037, 5.793, 2.408], [0.58, 0.664, 8.777], [9.888, 9.312, 4.617], [10.073, 5.563, 8.332], [9.012, 0.213, 6.89], [2.073, 9.628, 4.524], [7.949, 3.858, 1.422], [10.298, 2.889, 7.091]], "O": [[6.425, 7.607, 0.031], [2.191, 3.728, 6.451], [5.31, 7.717, 4.617], [8.752, 1.418, 4.376], [5.532, 6.019, 6.637], [10.25, 8.542, 9.79], [4.315, 3.172, 5.335], [8.435, 7.192, 4.402], [5.523, 1.837, 3.323], [7.375, 1.851, 10.441], [3.75, 3.567, 8.857], [5.703, 0.977, 8.778], [8.384, 6.38, 10.484], [6.146, 4.233, 9.936], [10.439, 6.128, 5.713], [3.26, 5.836, 5.249]], "Si": [[7.301, 9.954, 1.826], [2.179, 0.116, 8.715], [9.3, 8.103, 3.256], [2.039, 10.2, 2.81], [9.51, 5.329, 9.971], [3.282, 6.601, 10.486], [7.309, 3.58, 5.555], [7.531, 7.075, 1.093], [9.062, 5.747, 4.907], [1.152, 2.427, 2.85], [4.565, 3.787, 10.206], [0.775, 6.419, 1.448], [9.439, 1.25, 2.889], [0.944, 2.77, 5.87], [7.518, 3.444, 10.47], [10.199, 6.95, 7.259], [9.562, 4.153, 1.953], [3.319, 1.543, 0.985], [8.861, 9.198, 6.059], [4.838, 0.374, 3.386], [7.404, 4.798, 2.775], [5.912, 1.14, 10.341], [3.286, 9.836, 5.918], [5.117, 3.276, 3.89], [5.384, 8.814, 10.424], [4.485, 6.88, 5.862], [3.743, 8.185, 8.28], [0.562, 10.473, 4.747], [7.903, 0.868, 5.703], [2.727, 9.401, 0.284], [10.43, 1.101, 7.384], [0.968, 7.941, 9.235], [5.937, 9.278, 4.655], [9.306, 4.142, 7.699], [2.994, 4.147, 4.891], [2.915, 4.454, 1.904]]}}, "structure_relaxed_by_dft": {"cubic_cell_side_angstrom": 10.643, "positions_angstrom": {"Ca": [[4.571, 6.73, 2.634], [7.178, 9.952, 8.316], [6.316, 6.361, 8.627], [10.311, 10.37, 0.259], [1.423, 7.177, 4.434], [4.52, 2.011, 7.295], [2.075, 5.121, 8.244]], "N": [[1.51, 3.282, 4.295], [1.084, 7.454, 7.622], [9.027, 4.867, 3.452], [4.781, 2.278, 0.457], [10.59, 7.331, 2.604], [6.668, 6.131, 2.159], [5.236, 8.842, 8.762], [10.215, 2.66, 2.301], [1.564, 6.831, 10.523], [7.254, 9.82, 5.621], [3.652, 8.232, 6.546], [3.93, 4.271, 3.267], [2.912, 0.428, 10.377], [3.973, 8.185, 0.628], [1.556, 9.379, 1.469], [8.701, 3.896, 9.335], [0.647, 0.706, 3.199], [2.277, 2.813, 1.603], [6.079, 9.869, 3.046], [10.428, 5.071, 0.787], [8.356, 4.702, 6.231], [8.829, 7.925, 7.128], [8.573, 0.395, 1.838], [3.785, 6.589, 8.89], [3.011, 0.19, 7.247], [3.442, 0.495, 2.425], [3.81, 5.039, 0.527], [6.235, 10.207, 0.404], [6.928, 2.146, 6.23], [4.619, 10.382, 4.974], [0.713, 1.055, 5.897], [6.586, 4.083, 4.125], [2.376, 9.026, 9.217], [8.171, 8.447, 1.929], [2.042, 5.796, 2.403], [0.578, 0.66, 8.78], [9.89, 9.307, 4.619], [10.072, 5.566, 8.327], [9.011, 0.213, 6.898], [2.078, 9.629, 4.514], [7.944, 3.864, 1.415], [10.303, 2.891, 7.087]], "O": [[6.445, 7.619, 0.015], [2.18, 3.758, 6.454], [5.31, 7.724, 4.624], [8.743, 1.422, 4.383], [5.533, 6.013, 6.637], [10.259, 8.545, 9.793], [4.307, 3.169, 5.342], [8.426, 7.198, 4.399], [5.519, 1.843, 3.312], [7.373, 1.849, 10.424], [3.754, 3.549, 8.849], [5.701, 0.954, 8.776], [8.392, 6.384, 10.48], [6.148, 4.232, 9.918], [10.441, 6.134, 5.706], [3.264, 5.847, 5.234]], "Si": [[7.304, 9.958, 1.83], [2.179, 0.114, 8.719], [9.304, 8.106, 3.254], [2.035, 10.205, 2.804], [9.518, 5.325, 9.971], [3.292, 6.603, 10.489], [7.306, 3.585, 5.559], [7.532, 7.075, 1.091], [9.052, 5.753, 4.911], [1.148, 2.43, 2.854], [4.568, 3.785, 10.201], [0.778, 6.417, 1.442], [9.434, 1.257, 2.895], [0.948, 2.771, 5.877], [7.522, 3.444, 10.463], [10.2, 6.95, 7.253], [9.557, 4.154, 1.955], [3.316, 1.547, 0.983], [8.854, 9.195, 6.062], [4.835, 0.378, 3.387], [7.395, 4.8, 2.773], [5.91, 1.137, 10.34], [3.282, 9.838, 5.92], [5.114, 3.278, 3.898], [5.387, 8.813, 10.43], [4.483, 6.884, 5.864], [3.753, 8.189, 8.282], [0.563, 10.472, 4.748], [7.893, 0.871, 5.718], [2.727, 9.398, 0.29], [10.432, 1.1, 7.382], [0.978, 7.944, 9.232], [5.936, 9.288, 4.662], [9.307, 4.143, 7.699], [2.988, 4.152, 4.894], [2.918, 4.455, 1.904]]}}, "run_times": ["melt and quench on the learned potential PET-MAD-S 1.6 (with VASP's single points, to correct its pressure), 6 runs (97 to 101 atoms): 6,539 to 9,449 s each on 4 vCPUs (AMD EPYC).", "r²SCAN+rVV10 relaxation in VASP, 6 runs (97 to 101 atoms): 272 to 1,332 s each on 16 vCPUs (AMD EPYC, Intel Xeon).", "r²SCAN response to a field in VASP, 4 runs (97 to 101 atoms): 634 to 1,443 s each on 16 vCPUs (AMD EPYC, Intel Xeon).", "r²SCAN+rVV10 force constants in VASP, 4 runs (97 to 101 atoms): 523 to 775 s each on 16 vCPUs (AMD EPYC, Intel Xeon).", "r²SCAN+rVV10 elastic constants in VASP, 6 runs (97 to 101 atoms): 757 to 993 s each on 16 vCPUs (AMD EPYC, Intel Xeon).", "HSE06 levels in VASP, 4 runs (97 to 101 atoms): 93 to 197 s each on 16 vCPUs (AMD EPYC, Intel Xeon).", "r²SCAN optical spectrum in VASP, 4 runs (97 to 101 atoms): 432 to 641 s each on 16 vCPUs (AMD EPYC, Intel Xeon)."]}